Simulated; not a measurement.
{"formula": "C6H4N2O", "space_group": "P2_1/c", "property": "refractive index and optical absorption", "method": {"name": "r²SCAN+rVV10 by independent particles, moved to HSE06's gap, without excitons, local fields, phonons or spin–orbit coupling", "program": "dft", "known_error": "In our tests on three crystals of molecules or rare-gas atoms the refractive index was 6 to 9% too high, partly because their relaxed cells are denser than the measured ones."}, "notes": ["Local fields, which are strong in a molecule or a molecular ion, would lower the index most along its bonds, and can halve the birefringence, though they hardly changed a carbonate's.", "The onsets rest on HSE06's gap, which is too narrow in such crystals, and leave out excitons, which lower a real edge and so take back much of that error, or reverse it. In our two tests, that gap lay 0.3 and 0.4 eV above the measured edge of absorption.", "Coordinates of k are in the reciprocal axes of the conventional cell.", "The remaining notes are on the crystal's structure and ground state.", "In a crystal of molecules, the gap in r²SCAN+rVV10 was typically 35 to 45% narrower than by G₀W₀ in our tests."], "structure": {"cell": {"a": 7.708, "b": 5.955, "c": 11.332, "beta": 88.79}, "sites": [["C", "4e", 0.0913, 0.2287, 0.3915], ["C", "4e", 0.1876, 0.112, 0.956], ["C", "4e", 0.2355, 0.158, 0.0719], ["C", "4e", 0.2348, 0.5942, 0.4055], ["C", "4e", 0.3264, 0.4995, 0.6338], ["C", "4e", 0.3255, 0.7469, 0.4707], ["H", "4e", 0.2016, 0.1845, 0.6143], ["H", "4e", 0.2007, 0.6348, 0.3158], ["H", "4e", 0.372, 0.0255, 0.2223], ["H", "4e", 0.3717, 0.5924, 0.9381], ["O", "4e", 0.4511, 0.6518, 0.1444], ["N", "4e", 0.0123, 0.0974, 0.3398], ["N", "4e", 0.3697, 0.7011, 0.5842]], "relaxed_in": "r²SCAN+rVV10", "starting_structure": "a measured one from the Crystallography Open Database"}, "values": {"refractive_index_at_long_wavelengths": 1.94, "electronic_permittivity": 3.75, "refractive_index_at_589_nm": 2.06, "refractive_index_at_589_nm_by_polarisation": {"at 37° from a": 1.6, "along b": 2.22, "at 36° from c": 2.3}, "birefringence_at_long_wavelengths": 0.565, "birefringence_at_589_nm": 0.702, "abbe_number": 8.6, "onset_of_direct_absorption_at_1_per_μm_eV": 3.43, "onset_above_band_gap_eV": 0.06, "onset_of_direct_absorption_at_10_per_μm_eV": 3.45, "direct_absorption_at_589_nm_per_μm": 0, "efficiency_of_an_ideal_solar_cell_0.5_μm_thick_by_direct_absorption_percent": 1.5}, "ground_state": {"method": "r²SCAN+rVV10", "program": "dft", "energy_above_hull_meV_per_atom": 423, "magnetic_order": "none"}, "notes_on_the_results": {"notes": ["Every transition is moved up by 0.74 eV, which makes the least direct gap 3.43 eV, as in HSE06. The band gap in HSE06 is 3.38 eV, and without phonons nothing is absorbed between the two.", "The transition across r²SCAN+rVV10's least direct gap, at a point near k = (0, 0.33, 0), is weak: its Kane energy 2|p|²/m is 0.74 eV, as a mean over polarisations. That is summed over the 2 transitions within about 0.03 eV of the lowest. The first transition at that point whose mean Kane energy is 1 eV or more lies 0.75 eV higher. But absorption is strong just above that gap, so the transition across the least direct gap doesn't describe the edge.", "The polarisations' onsets lie close together: their spread, from where one reaches 1 per μm to where all do, is 0.04 eV.", "Up to 10 eV, the mean ε₂, smoothed by 0.1 eV, has 7 peaks, of which the lowest in energy and the most prominent are 6.3 at 3.7 eV, 7.2 at 4.2 eV, 2.8 at 6.4 eV and 4.9 at 9.1 eV.", "The remaining notes are on the crystal's structure and ground state.", "Its volume ends 6% smaller than in the measured structure from which it began. The calculation leaves out thermal and zero-point expansion."]}, "run_times": {"this_property": ["HSE06 single point with band energies (52 atoms, 18 k-points, bands at 7 k-points): 20 s on 16 vCPUs (AMD EPYC 9R45).", "r²SCAN+rVV10 single point with independent-particle optics (52 atoms, 36 k-points, 18-point k-mesh for the optics, 214 bands, k·p interpolation between the k-points): 49 s on 16 vCPUs (Intel Xeon).", "r²SCAN+rVV10 single point with independent-particle optics (52 atoms, 36 k-points, 1 k-point for the optics, 73 empty bands): 21 s on 16 vCPUs (Intel Xeon).", "Together these used 24 vCPU-minutes."]}}